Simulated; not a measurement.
{"formula": "Rb2TlVCl6", "space_group": "P2_1/m", "property": "Bader charges", "method": {"name": "r²SCAN+U+rVV10 (U = 1 eV on V), with Bader's analysis of the density", "program": "our DFT code", "known_error": "In our tests on over 100 crystals, our DFT code's and VASP's mean charges of an element differed by 0.01 e in the median, and by about 0.3 e at most, in perchlorates, where our DFT code's match a calculation with all the electrons."}, "notes": ["A Bader charge is not an oxidation state: in a salt it's usually smaller, and in an alloy it also counts how the atoms share the space.", "Our own script averages the atoms' charges, and gives any maximum of the density on a bond between two like atoms of a non-metal or metalloid to those atoms.", "The values leave out spin–orbit coupling.", "The remaining notes are on the crystal's structure and ground state.", "In our tests on five chlorides and bromides, the gap in r²SCAN with a U was up to 1.5 eV too narrow.", "r²SCAN+U+rVV10 can choose the wrong magnetic order, or give one to a crystal that really has none.", "With a U, an order of the d orbitals can distort a crystal far more than it really does."], "caution": "The crystal's structure or ground state is in some doubt; see the notes after the results.", "structure": {"cell": {"a": 7.9, "b": 7.128, "c": 10.653, "beta": 100.58}, "sites": [["Rb", "2e", 0.1841, 0.25, 0.053], ["Rb", "2e", 0.2333, 0.25, 0.5138], ["Tl", "2e", 0.6801, 0.25, 0.2208], ["V", "2e", 0.7913, 0.25, 0.7223], ["Cl", "2e", 0.7678, 0.25, 0.943], ["Cl", "2e", 0.8161, 0.25, 0.5012], ["Cl", "4f", 0.0155, 0.0164, 0.7641], ["Cl", "4f", 0.4207, 0.5104, 0.3177]], "relaxed_in": "r²SCAN+U+rVV10 (U = 1 eV on V)", "starting_structure": "a calculated one from the Alexandria database"}, "values": {"mean_charges_e": {"Rb": 0.88, "Tl": 0.75, "V": 1.79, "Cl": -0.72}, "mean_basin_volumes_Å3": {"Rb": 28.1, "Tl": 31.0, "V": 9.3, "Cl": 30.7}}, "ground_state": {"method": "r²SCAN+U+rVV10", "program": "our DFT code", "energy_above_hull_meV_per_atom": 32, "magnetic_order": "antiferromagnetic", "kind_of_order_is_decided_in_this_method": false}, "notes_on_the_results": {"notes": ["The basins leave out 5% of the cell, where the density is under 0.001 electrons per bohr³.", "The remaining notes are on the crystal's structure and ground state.", "The crystal's relaxation moved far from the starting structure.", "The crystal's relaxation began in space group Pmmn with 20 atoms in the primitive cell, and didn't keep that symmetry.", "The magnetic order is undecided, since the lowest states are too close to rank with confidence.", "The gap depends on the order: in r²SCAN+U+rVV10 and on the same k-points, another state, with a net moment of 2.0 μB per formula unit, has a gap that is 0.07 eV narrower."]}, "run_times": {"this_property": ["Our DFT code, r²SCAN+U+rVV10 single point with Bader charges (20 atoms, 72 k-points, spin-polarised): 1.9 min on 16 vCPUs (Intel Xeon)."]}}